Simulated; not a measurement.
{"property": "capture of carriers at a defect's level", "host": "β-Si₃N₄", "formula": "Si3N4", "space_group": "P6_3/m", "defect": "N on a site of Si", "symbol": "N_Si", "level": "(-4/-5)", "series": ["Capture at the levels of N_Si in β-Si₃N₄", "Capture at the (-4/-5) level of N_Si in β-Si₃N₄, alone and with a neighbouring defect", "Capture at the (-4/-5) level of defects on a site of Si in β-Si₃N₄", "Capture at the (-4/-5) level of N on a cation's site, in several hosts"], "method": "Every value is calculated by DFT, and not measured, in our plane-wave PAW DFT code. Each is under its method's name: the screened hybrid HSE06; DD-r²SCAN, which is r²SCAN with a share of 1/ε∞ = 0.248 of unscreened exact exchange; the middle-range hybrid HISS; or plain r²SCAN, whose gap is too narrow. The cell has 168 sites, on r²SCAN's lattice, with one mean-value k-point and smooth cutoffs centred on 480 eV (HSE06 and HISS) and 510 eV (DD-r²SCAN and r²SCAN). Each charge's start came from a search of many sites, shapes and spins in r²SCAN and HSE06. HSE06 relaxed those starts. To find two states that a downhill path joins, one charge's structure is then given the other charge and relaxed. Each method relaxed both states at those spins, and followed each along the line through the minima, with closed shells kept unpolarised. Lower electronic states were searched for at both minima's structures, and not at the other points. The points take a looser SCF tolerance than the default, which moved a test's energy by under 0.2 meV. Where the carrier leaves its orbital on the defect, the difference of the two curves is extended as a straight line. Levels have Kumagai and Oba's correction (Phys. Rev. B 89, 195205), and count from that method's own band edges. The ions beyond the cell are added, as a second vibration that a point charge displaces, to the relaxation energies, Huang–Rhys factors, light, barriers and cross-sections. Cross-sections follow Alkauskas, Yan and Van de Walle (Phys. Rev. B 90, 075202), on each method's anharmonic curves. All take HSE06's electron–phonon coupling with the bands within 26 meV of the edge, uncorrected for the cell's charge, and a point charge's Sommerfeld factor at HSE06's harmonic mean mass. That analysis is by our own code. There is no spin–orbit coupling, dispersion term, vibrational entropy or narrowing of the gap by vibrations.", "lab_check": {"result": "This kind missed most of the marks that were set before it was compared with measurements. Only its levels passed. The figures are HSE06's, mostly for Si, Ge and GaN, and no gate oxide or silicon nitride was checked.", "levels": "Passed in HSE06 and DD-r²SCAN, and missed in the other two. 55 of 57 were found, and missed by 0.13 eV on average (10% of the gap), and by up to 0.67. DD-r²SCAN's missed by 0.13, HISS's by 0.18 and r²SCAN's by 0.28. Differences within a host missed by 0.14 eV, which is 90% of their mean size, though those over 0.2 eV had the right sign in 93% of pairs. The only three in oxides (Ga₂O₃ and ZnO) were all about 0.4 eV too shallow (34 to 71% of their depth). HSE06's gaps of GaN and AlN are 8% too narrow, and the other hybrids' 5 to 16% too wide. Oxides' gaps may be further off.", "relaxation_energies": "Missed. 20 were too large by 0.17 eV on average (53% of the measured mean), as an offset and not a factor, and the other hybrids' were larger still. In GaN about 0.07 eV of that comes from how the measured ones are defined. Changes within a host were good to 28%, and those over 0.1 eV had the right sign in 96% of pairs. Ten phonon energies were 37% too low, largely as they leave out the ions beyond the cell.", "light": "Missed. All 16 energies were too low, by 0.45 eV on average (17%; DD-r²SCAN's missed by 12% and HISS's by 11%) and by up to 1.3 in ZnO, though changes over 0.2 eV within a host all had the right sign. Ten widths in GaN were within 11% on average, but their order was unreliable.", "cross_sections": "Missed badly. 30 of 44 got a value. The 16 that release under three times their relaxation energy were off by a median factor of 10, and by up to 10⁵. The other 14 were off by a median factor of about 6,000, and by up to 10¹⁰ or more, nearly all too low, as were all 7 at attractive centres.", "barriers": "Missed. The cross-sections' own had a value for only 11, which missed by 0.02 eV on average, or as much as their size. Of the 16 classical barriers on the curves, 8 were under 0.1 eV, and the rest were 0.12 to 2.3 eV. So a high barrier or a small cross-section here doesn't show that the real capture is slow."}, "known_error": "A random sample, of 69 levels of 25 defects, was repeated in HSE06 in a cell about twice as large, at one k-point. In gaps over 2 eV the levels moved by 0.3% of the gap on average, the relaxation energies by 1.5% of their mean and the barriers by 5% of theirs. In narrower gaps those were 1.3%, 7% and 27%, the last mostly in a few cases. Cross-sections typically moved under twofold, but at worst by over 10⁵ (in Ge). By the later, fuller set of those repeats, about one in nine distances between the minima, and one in seven Huang–Rhys factors, moved by 10% or more. Searching 26 crossings in all coordinates changed their barriers by about 20% of their mean, and lowered 5 by over 0.1 eV. In a small cell, VASP's HSE06 repeated 172 sums of the two relaxation energies to 0.3% of their mean in the wider gaps, and to 0.5% in the narrower. In one more it ended in another electronic state, and was 55% higher. A barrier that rests on an extended curve is rough. Searching 47 defects again, with three times the random moves, found a state that was over 0.1 eV lower at 5 of their 154 stable charges (3%), all in oxides.", "definitions": "Q is the mass-weighted distance along the straight line from the higher charge's minimum (x = 0) to the lower's (x = 1). A charge's relaxation energy is its energy at the other's structure above its own minimum. Its phonon energy is from the cell's curvature along Q about that minimum, and its Huang–Rhys factor counts the phonons in its relaxation. A barrier on the curves is the least classical energy at which the two states meet, with the carrier at its band's edge. Tunnelling or a crossing off the line can make a real activation energy far lower, and a repulsive centre's field adds to it. Marcus's is (released − λ)²/4λ, for the mean relaxation energy λ, where the two are within twofold. A capture is inverted if it releases more than the final charge's relaxation energy. Light's energies are vertical ones, between the level and that band's edge. They're given where they lie in the gap and both charges keep the carrier on the defect, and don't show that it glows. A width is at half height, for a Gaussian. It takes one vibration along the line for all those in the cell, and so is narrower than they would give wherever soft and stiff ones both take part. A cross-section is for direct capture by many phonons alone, into one final structure, and is the coefficient over √(3kT/m), with the density-of-states mass. It leaves out capture through excited or hydrogen-like states, other vibrations, Auger capture and light, so a real one can be far larger. The carrier is taken to be in its band, though many oxides trap holes by themselves. A host's atom between the sites, with an empty site beside it, has sometimes just swung aside by about 1 Å, with its bonds whole. A small v is a vacancy.", "notes_with_values_in_HSE06_unless_they_name_another_method": ["Some of these results are doubtful; see the notes after them."], "band_gap_eV": {"HSE06": 5.77, "DD-r²SCAN": 6.95, "HISS": 6.62, "r²SCAN": 4.99}, "level_above_valence_band_eV": {"HSE06": 4.71, "DD-r²SCAN": 5.37, "HISS": 5.3, "r²SCAN": 4.19}, "distance_between_the_minima_u½Å": {"HSE06": 3.5, "DD-r²SCAN": 3.44, "HISS": 3.54, "r²SCAN": 3.37}, "longest_move_of_an_atom_Å": {"HSE06": 0.59, "DD-r²SCAN": 0.58, "HISS": 0.6, "r²SCAN": 0.57}, "part_of_each_relaxation_energy_from_ions_beyond_the_cell_eV": 0.21, "states": [{"charge": -4, "net_spin_μB": 1, "structure_in_HSE06": "One N lies between the sites, with 1 N at 1.37 Å and 2 Si at 1.77 to 1.86 Å. A 4-fold site of Si is empty, 1.89 Å from the N.", "relaxation_energy_eV": {"HSE06": 1.49, "DD-r²SCAN": 1.61, "HISS": 1.68, "r²SCAN": 1.37}, "phonon_energy_meV": {"HSE06": 39, "DD-r²SCAN": 41, "HISS": 41, "r²SCAN": 39}, "Huang_Rhys_factor": {"HSE06": 35.0, "DD-r²SCAN": 36.0, "HISS": 37.0, "r²SCAN": 32.0}}, {"charge": -5, "net_spin_μB": 0, "structure_in_HSE06": "One N lies between the sites, with 1 N at 1.48 Å and 3 Si at 1.78 to 1.96 Å. A 4-fold site of Si is empty, 2.46 Å from the N.", "relaxation_energy_eV": {"HSE06": 1.35, "DD-r²SCAN": 1.39, "HISS": 1.43, "r²SCAN": 1.21}, "phonon_energy_meV": {"HSE06": 44, "DD-r²SCAN": 44, "HISS": 45, "r²SCAN": 41}, "Huang_Rhys_factor": {"HSE06": 28.0, "DD-r²SCAN": 29.0, "HISS": 29.0, "r²SCAN": 26.0}}], "electron_capture": {"reaction": "N_Si(-4) + e⁻ → N_Si(-5)", "centre": "repulsive", "energy_released_eV": {"HSE06": 1.05, "DD-r²SCAN": 1.58, "HISS": 1.33, "r²SCAN": 0.8}, "barrier_on_the_curves_eV": {"HSE06": 0.03, "DD-r²SCAN": 0.02, "HISS": 0.0, "r²SCAN": 0.06}, "Marcus's_barrier_eV": {"HSE06": 0.02, "DD-r²SCAN": 0.0, "HISS": 0.01, "r²SCAN": 0.05}, "emitted_light_eV": {"DD-r²SCAN": 0.19}, "absorbed_light_that_frees_the_carrier_eV": {"HSE06": 2.54, "DD-r²SCAN": 3.19, "HISS": 3.01, "r²SCAN": 2.17}, "doubts_on_the_cross_section": "A point charge overstates the repulsion of so heavy or weakly screened a carrier.", "direct_multiphonon_cross_section_at_300_K_cm²": {"HSE06": "under 1e-24", "DD-r²SCAN": "under 1e-24", "HISS": "under 1e-24", "r²SCAN": "under 1e-24"}, "in_HSE06": {"coupling_eV_per_u½Å": 0.0036, "coupling_taken_at": "N_Si(-5)", "Sommerfeld_factor_at_300_K": 1.8e-09}}, "hole_capture": {"reaction": "N_Si(-5) + h⁺ → N_Si(-4)", "centre": "attractive", "energy_released_eV": {"HSE06": 4.71, "DD-r²SCAN": 5.37, "HISS": 5.3, "r²SCAN": 4.19}, "barrier_rests_on_an_extended_curve_in": "HISS", "barrier_on_the_curves_eV": {"HSE06": "not found, as the level stops moving", "DD-r²SCAN": "not found, as the level stops moving", "HISS": "over 2.5", "r²SCAN": "over 2.5"}, "Marcus's_barrier_eV": {"HSE06": 1.91, "DD-r²SCAN": 2.5, "HISS": 2.26, "r²SCAN": 1.63}, "emitted_light_eV": {"HSE06": 3.23, "DD-r²SCAN": 3.76, "HISS": 3.62, "r²SCAN": 2.82}, "its_width_at_0_K_eV": {"HSE06": 0.44, "DD-r²SCAN": 0.43, "r²SCAN": 0.45}, "absorbed_light_that_frees_the_carrier_eV": {"DD-r²SCAN": 6.76}, "doubts_on_the_cross_section": "An attractive centre often captures much faster through its hydrogen-like states.", "direct_multiphonon_cross_section_at_300_K_cm²": {"HISS": "under 1e-24", "r²SCAN": "under 1e-24"}, "in_HSE06": {"coupling_eV_per_u½Å": 0.046, "coupling_taken_at": "N_Si(-4)", "Sommerfeld_factor_at_300_K": 100.0}}, "agreement_between_methods": {"the_level_lies": {"in the gap's upper half": "HSE06, DD-r²SCAN, HISS and r²SCAN"}, "the_lower_barrier_on_the_curves_is": {"the electron's": "HISS and r²SCAN"}, "the_electron's_capture_is": {"not inverted": "HSE06, HISS and r²SCAN", "inverted": "DD-r²SCAN"}, "the_hole's_capture_is": {"inverted": "HSE06, DD-r²SCAN, HISS and r²SCAN"}, "range_of_λ_among_the_hybrids_as_percent_of_its_mean": 9}, "atoms_in_HSE06": {"orbital_that_takes_the_carrier": "By Löwdin's projections at x = 0.4 and one k-point, which can make like atoms differ, it has 45% on N1 (mostly p), 18% on N2 (mostly p) and 15% on N5 (mostly p), and 1% on the half of the atoms that is furthest from the defect.", "bonds_and_near_distances_that_change_most_Å_from_-4_to_-5": ["Si3–N1 2.778 → 1.958", "Si3–N6 1.750 → 1.922", "Si1–N1 1.772 → 1.884", "N2–N1 1.369 → 1.479", "Si2–N1 1.857 → 1.777", "N2–Si1 1.760 → 1.687"], "columns": "atom | place at x = 0, in Å from the defect's middle | move to x = 1, in Å | moments at x = 0 and 1, in μB | Bader charges likewise", "nearest_atoms": ["N1 | -0.58 0.71 -0.24 | -0.47 0.35 -0.02 | 0.48 0.00 | -1.08 -1.54", "N2 | 0.56 1.16 0.38 | -0.25 0.09 -0.08 | 0.21 0.00 | -1.43 -1.64", "Si1 | 0.32 1.88 -1.21 | -0.04 0.09 -0.01 | 0.03 0.00 | 3.21 3.20", "Si2 | -2.12 -0.24 0.19 | -0.06 -0.01 -0.04 | 0.02 0.00 | 3.18 3.17", "N3 | 1.44 -1.30 -1.38 | -0.01 -0.01 0.00 | 0.00 0.00 | -2.31 -2.31", "N4 | 1.46 -1.28 1.86 | 0.01 -0.01 0.00 | 0.01 0.00 | -2.30 -2.31", "N5 | -1.17 -1.54 0.30 | 0.03 0.04 -0.01 | 0.10 0.00 | -2.24 -2.30", "Si3 | -2.61 2.32 -1.24 | 0.21 -0.12 0.14 | 0.01 0.00 | 3.18 3.16", "N6 | -3.43 2.84 -2.70 | 0.07 -0.02 0.05 | 0.00 0.00 | -2.40 -2.37"]}, "curves_in_HSE06": {"columns": "x | Q in u½Å | the cell's energy in eV above its own minimum, of N_Si(-4) | of N_Si(-5). Brackets mark a point that the curve leaves out, as one charge's electrons are changing their state there or before it, and a dash one that wasn't obtained.", "points": ["-1.01 | -3.53 | 2.607 | 4.765", "-0.75 | -2.63 | 1.409 | 3.437", "-0.50 | -1.76 | 0.612 | 2.452", "-0.26 | -0.91 | 0.159 | 1.727", "0.00 | 0.00 | 0.000 | 1.143", "0.20 | 0.70 | 0.085 | 0.793", "0.40 | 1.40 | 0.317 | 0.504", "0.60 | 2.10 | 0.649 | 0.263", "0.80 | 2.80 | 0.995 | 0.081", "1.00 | 3.50 | 1.283 | 0.000", "1.28 | 4.48 | 1.876 | 0.308", "1.37 | 4.80 | 2.274 | 0.637", "1.50 | 5.27 | 3.197 | 1.470", "1.62 | 5.66 | 4.482 | 2.684"]}, "host_crystal": {"primitive_cell_Å": ["0.0000 0.0000 -2.9061", "3.8027 -6.5865 0.0000", "-7.6055 0.0000 0.0000"], "supercell_matrix": [[0, 2, 1], [0, 1, -1], [-4, -1, 0]], "nearest_image_Å": 13.2, "means_over_directions_in_r²SCAN": {"optical_permittivity": 4.02, "static_permittivity": 7.75, "mean_longitudinal_optical_phonon_meV": 130}, "masses_of_one_band_and_valley_in_HSE06": {"electron": {"density_of_states": 0.71, "harmonic_mean": 0.47}, "hole": {"density_of_states": 1.0, "harmonic_mean": 0.96}}}, "notes_on_the_results": {"notes_with_values_in_HSE06_unless_they_name_another_method": ["N_Si(-4) is never the lowest charge (a negative U), by at least 0.11 eV: -3 and -5 are equal at 4.83 eV from the valence band's edge.", "The search for starts, in HSE06 or r²SCAN, met a state well under its own lowest N_Si(-4), at this charge or another, in which the host had rearranged further or another defect had formed. That state wasn't taken as a start.", "In HSE06, DD-r²SCAN, HISS and r²SCAN the charge correction of N_Si(-4) is large or fits poorly, so the level is less sure.", "In HSE06, DD-r²SCAN, HISS and r²SCAN the charge correction of N_Si(-5) is large or fits poorly, so the level is less sure.", "In HSE06 and DD-r²SCAN the level stops moving along the line before it reaches the valence band. An excited state, which an extended curve may follow, or other motions could still take it there, so this doesn't show that holes are captured slowly.", "In HSE06 and DD-r²SCAN the carrier moves to other atoms on the way to the valence band, and the curves follow it. Its first orbital might still reach the band.", "In HISS the carrier changes its orbital on the defect between the minima. The curves keep to one orbital, so barriers beyond that change are less sure.", "In r²SCAN the carrier moves to other atoms on the way to the valence band, and the curves follow it. Its first orbital might give a lower barrier."]}, "run_times": ["HSE06 relaxation and search for lower electronic states in our DFT code, 3 runs (168 atoms): 18 to 32 s each on one H200.", "HSE06 in our DFT code: both charges' relaxations, the points of both curves, and the searches for lower electronic states (168 atoms): 147 s on one H200.", "HSE06 relaxation of the perfect supercell, and band edges in the primitive cell, in our DFT code (168 atoms): 27 s on one H200.", "HSE06 electron–phonon couplings with the band edges in our DFT code (168 atoms): 110 s on one H200.", "DD-r²SCAN in our DFT code: both charges' relaxations, the points of both curves, and the searches for lower electronic states (168 atoms): 208 s on one H200.", "DD-r²SCAN relaxation of the perfect supercell, and band edges in the primitive cell, in our DFT code (168 atoms): 17 s on one H200.", "HISS in our DFT code: both charges' relaxations, the points of both curves, and the searches for lower electronic states (168 atoms): 164 s on one H200.", "HISS relaxation of the perfect supercell, and band edges in the primitive cell, in our DFT code (168 atoms): 37 s on one H200.", "r²SCAN in our DFT code: both charges' relaxations, the points of both curves, and the searches for lower electronic states (168 atoms): 418 s on 32 vCPUs (AMD EPYC).", "r²SCAN relaxation of the perfect supercell, and band edges in the primitive cell, in our DFT code (168 atoms): 12 s on 32 vCPUs (AMD EPYC)."]}